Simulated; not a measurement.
{"material": "amorphous C₉₅H₅ at 3.152 g/cm³", "family": "covalent amorphous films", "design": {"base": "C", "second": "H", "second_percent": 5, "third": null, "third_percent": 0, "fourth": null, "fourth_percent": 0, "packing": 93}, "nominal_atomic_percent": {"C": 95.0, "H": 5.0}, "method": "One cell of this glass, which learned potentials quenched from the melt and DFT then relaxed. One cell's values scatter about the glass's. Springs hindered gas molecules from forming while it was hot, and where there is Si they also hinder any O from bonding to C or H. The density is an input. So fast a quench leaves far more dangling bonds than a real film has, and the composition may really crystallise or unmix. VASP then calculated the cells in r²SCAN+rVV10 at one k-point, without spin. A cell counts as relaxed if no force is over 0.15 eV/Å. A learned potential proposes how the ions follow a strain or a field, and directions in which it slides are pinned. That can leave one cell's modulus a fifth too high. The moduli are Voigt's averages, an upper bound. Neighbours are counted within 0.4 Å of the sum of their covalent radii but not across four-membered rings, and their means are over the atoms other than hydrogen. The mean bond length averages each kind of bond's median, and leaves out bonds to hydrogen. The formation energy is from the elements' crystals and molecules, whose runs had their own cutoff and k-meshes, with no correction. The electrons' responses are plain r²SCAN's. The spectrum is of independent electrons on a finer mesh, with the empty bands raised by HSE06's shift. The index is at 633 nm, from ε∞ in a finite field, with that spectrum's dispersion. A defect's absorption can pull a cell's index below √ε∞.", "check_against_measurements": {"summary": "Against measurements on deposited films, at their measured densities, this method's mean error, and its root-mean-square error in a change, were: Young's modulus 15% high and 31% (9 cases, and 4 with no value); index 31% high and 76% (10 cases, and 7 with no value); dielectric constant κ 4% low and 23% (13 cases, and 1 with no value). Over amorphous materials of all sorts, they were 1% high and 2% for 50 bond lengths, and 1% high and 13% for 53 coordination numbers. The index did no better than predicting no change. No formation energy or thermal conductivity was compared.", "properties": {"Young's modulus": {"bar": "missed, with an error in a change of 31%, against a bar of 22% and 143% for predicting no change", "least_change_taken_as_resolved": "37%"}, "dielectric constant κ": {"bar": "missed, with an error in a change of 23%, against a bar of 15% and 40% for predicting no change", "least_change_taken_as_resolved": "27%"}, "mean bond length": {"bar": "missed, with an error in a change of 2.7% among films, against a bar of 2% and 22% for predicting no change", "least_change_taken_as_resolved": "4%"}, "mean coordination number": {"bar": "missed, with an error in a change of 13% (15% among films), against a bar of 10% and 69% for predicting no change", "least_change_taken_as_resolved": "17%"}}, "failed": {"refractive index": "an error in a change of 76%, against a bar of 3.5% and 18% for predicting no change"}}, "atoms_in_the_cell": {"C": 100, "H": 6}, "density_g_per_cm3": 3.152, "youngs_modulus_gpa": 752.911, "mean_coordination": 3.82, "mean_bond_length_angstrom": 1.519, "formation_energy_ev_per_atom": 0.596, "pressure_gpa": 15.057, "bulk_modulus_gpa": 371.331, "shear_modulus_gpa": 323.954, "failures": [], "structure_from_the_learned_potential": {"cubic_cell_side_angstrom": 8.6, "positions_angstrom": {"C": [[7.645, 2.895, 3.891], [3.043, 1.473, 2.421], [2.997, 8.015, 3.485], [2.034, 2.814, 7.773], [4.608, 4.176, 2.667], [5.788, 6.271, 1.177], [1.162, 2.647, 5.329], [7.855, 7.583, 2.115], [5.072, 3.659, 1.348], [1.364, 4.847, 3.928], [3.456, 7.545, 4.684], [0.764, 4.38, 2.605], [6.483, 0.986, 8.164], [7.196, 3.644, 5.114], [7.923, 3.888, 2.725], [3.545, 6.988, 1.256], [3.284, 1.421, 5.324], [0.94, 2.174, 6.855], [2.188, 4.03, 2.949], [5.327, 4.913, 0.475], [7.838, 1.69, 8.246], [2.608, 6.863, 5.503], [5.913, 3.182, 7.318], [3.548, 1.092, 6.732], [8.047, 5.664, 0.918], [7.116, 6.21, 1.899], [6.983, 1.18, 5.894], [5.706, 4.969, 3.483], [4.457, 7.535, 7.78], [1.76, 8.088, 2.761], [5.211, 2.189, 4.162], [1.058, 6.626, 8.034], [6.034, 7.981, 4.331], [7.125, 5.251, 3.074], [0.676, 6.28, 4.031], [3.241, 7.847, 0.158], [7.666, 4.38, 0.27], [0.785, 0.17, 0.189], [2.945, 5.915, 6.454], [5.892, 4.418, 4.875], [8.204, 4.669, 5.345], [1.839, 7.826, 8.407], [4.776, 7.039, 1.912], [7.094, 7.755, 6.517], [0.635, 8.459, 5.35], [2.413, 2.229, 4.762], [2.834, 2.726, 3.443], [7.055, 2.692, 6.303], [4.223, 3.187, 3.696], [6.601, 1.867, 3.584], [0.674, 7.07, 2.721], [4.264, 2.5, 0.249], [1.682, 5.422, 0.4], [3.268, 4.916, 2.388], [6.792, 6.844, 5.088], [6.502, 0.097, 1.974], [3.053, 5.552, 1.011], [5.699, 2.189, 8.517], [6.973, 6.803, 7.638], [6.15, 0.385, 6.806], [0.184, 2.041, 4.349], [1.494, 4.272, 7.858], [0.979, 1.342, 1.162], [3.965, 0.46, 3.106], [4.542, 3.363, 6.577], [8.572, 4.14, 7.729], [3.576, 2.528, 7.416], [8.506, 0.71, 4.353], [0.261, 0.862, 7.545], [5.958, 5.698, 5.736], [6.777, 1.524, 2.119], [4.71, 0.015, 6.646], [0.741, 5.518, 1.599], [8.224, 2.79, 7.26], [6.207, 2.701, 1.265], [8.12, 7.983, 0.682], [8.148, 1.942, 1.148], [3.215, 1.936, 1.044], [4.029, 5.287, 8.566], [4.731, 8.268, 5.111], [8.223, 0.153, 6.415], [8.222, 6.749, 8.529], [5.878, 7.263, 8.569], [1.774, 4.976, 6.517], [4.369, 0.991, 4.46], [7.858, 5.85, 4.353], [7.581, 3.334, 1.341], [6.622, 8.457, 0.514], [1.735, 0.764, 2.277], [5.28, 8.175, 2.691], [1.119, 6.972, 5.328], [4.849, 3.379, 5.072], [8.158, 5.184, 6.683], [1.063, 4.202, 5.247], [3.87, 6.145, 7.448], [6.736, 5.514, 7.02], [2.014, 2.163, 0.498], [0.774, 6.109, 6.622], [6.343, 4.499, 8.04], [6.977, 0.679, 4.434]], "H": [[2.723, 0.546, 7.166], [4.26, 4.377, 6.741], [4.961, 6.035, 5.896], [5.22, 5.93, 3.619], [1.541, 0.388, 5.573], [3.278, 5.757, 3.071]]}}, "structure_relaxed_by_dft": {"cubic_cell_side_angstrom": 8.6, "positions_angstrom": {"C": [[7.646, 2.901, 3.889], [3.044, 1.475, 2.432], [3.007, 8.018, 3.52], [2.035, 2.827, 7.778], [4.605, 4.172, 2.657], [5.778, 6.261, 1.183], [1.163, 2.644, 5.327], [7.848, 7.584, 2.125], [5.056, 3.643, 1.332], [1.359, 4.834, 3.93], [3.469, 7.534, 4.709], [0.756, 4.387, 2.611], [6.489, 0.978, 8.164], [7.194, 3.642, 5.107], [7.915, 3.9, 2.73], [3.546, 7.05, 1.244], [3.288, 1.437, 5.333], [0.946, 2.176, 6.853], [2.186, 4.023, 2.947], [5.325, 4.9, 0.468], [7.832, 1.678, 8.257], [2.6, 6.89, 5.54], [5.922, 3.169, 7.317], [3.555, 1.104, 6.743], [8.04, 5.659, 0.917], [7.11, 6.207, 1.9], [7.005, 1.165, 5.896], [5.702, 4.969, 3.475], [4.48, 7.533, 7.787], [1.773, 8.069, 2.759], [5.219, 2.194, 4.161], [1.051, 6.62, 8.025], [6.027, 7.994, 4.319], [7.124, 5.25, 3.077], [0.681, 6.272, 4.04], [3.272, 7.892, 0.161], [7.667, 4.375, 0.271], [0.779, 0.179, 0.206], [2.928, 5.931, 6.498], [5.893, 4.418, 4.871], [8.202, 4.661, 5.34], [1.849, 7.84, 8.369], [4.764, 7.051, 1.903], [7.093, 7.748, 6.517], [0.639, 8.459, 5.352], [2.42, 2.234, 4.769], [2.839, 2.719, 3.444], [7.065, 2.69, 6.305], [4.223, 3.188, 3.695], [6.602, 1.874, 3.581], [0.687, 7.042, 2.712], [4.267, 2.51, 0.262], [1.67, 5.442, 0.378], [3.264, 4.904, 2.356], [6.794, 6.843, 5.086], [6.512, 0.092, 1.981], [3.06, 5.502, 0.954], [5.702, 2.177, 8.514], [6.974, 6.792, 7.641], [6.158, 0.373, 6.809], [0.191, 2.044, 4.341], [1.475, 4.279, 7.859], [0.963, 1.347, 1.176], [3.976, 0.463, 3.116], [4.552, 3.365, 6.581], [8.563, 4.137, 7.726], [3.579, 2.542, 7.427], [8.513, 0.714, 4.344], [0.267, 0.859, 7.547], [5.95, 5.698, 5.723], [6.793, 1.521, 2.114], [4.716, 0.024, 6.651], [0.741, 5.542, 1.607], [8.225, 2.782, 7.259], [6.207, 2.696, 1.26], [8.114, 7.982, 0.682], [8.13, 1.933, 1.18], [3.212, 1.938, 1.051], [4.026, 5.248, 8.545], [4.735, 8.285, 5.129], [8.212, 0.166, 6.408], [8.222, 6.745, 8.529], [5.876, 7.265, 8.569], [1.765, 4.976, 6.518], [4.371, 1.002, 4.466], [7.861, 5.845, 4.351], [7.573, 3.34, 1.35], [6.623, 8.453, 0.517], [1.745, 0.743, 2.282], [5.293, 8.181, 2.721], [1.109, 6.982, 5.331], [4.853, 3.381, 5.074], [8.143, 5.172, 6.678], [1.055, 4.194, 5.249], [3.882, 6.139, 7.444], [6.723, 5.51, 7.015], [2.013, 2.174, 0.512], [0.755, 6.104, 6.617], [6.342, 4.49, 8.039], [6.983, 0.687, 4.431]], "H": [[2.723, 0.557, 7.173], [4.281, 4.382, 6.743], [4.949, 6.051, 5.856], [5.205, 5.927, 3.623], [1.54, 0.389, 5.59], [3.258, 5.759, 3.019]]}}, "run_times": ["melt and quenches on learned NEPs in LAMMPS, and an anneal on PET-MAD-S 1.6, 6 runs (101 to 106 atoms): 7,934 to 8,617 s each on 4 vCPUs (AMD EPYC).", "r²SCAN+rVV10 relaxation in VASP, 5 runs (101 to 106 atoms): 252 to 385 s each on 16 vCPUs (AMD EPYC, Intel Xeon).", "a step, with no result, 3 runs: 33 to 2,043 s each on 16 vCPUs (AMD EPYC, Intel Xeon).", "r²SCAN+rVV10 elastic constants in VASP, 5 runs (101 to 106 atoms): 285 to 948 s each on 16 vCPUs (AMD EPYC, Intel Xeon).", "HSE06 levels in VASP, 3 runs (101 to 106 atoms): 40 to 535 s each on 16 vCPUs (AMD EPYC, Intel Xeon).", "r²SCAN optical spectrum in VASP, 3 runs (101 to 106 atoms): 401 to 555 s each on 16 vCPUs (AMD EPYC)."]}